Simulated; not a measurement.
{"formula": "Gd2(CN2)NCl", "space_group": "Cmmm", "property": "magnetic ordering temperature, exchange couplings and magnons", "method": {"name": "r²SCAN fit to collinear orders' energies, with a classical Monte Carlo", "program": "The DFT code and UppASD 6.0.2", "known_error": "Our tests had too few crystals with such spins to give its error."}, "notes": ["These values belong to the calculated collinear order, which may well not be the real one, and another order would have others.", "The couplings are from the energies of collinear orders, with the relaxed crystal held. 23 runs were made, in cells of up to 28 atoms. The k-meshes have 20 to 40 points.", "The model leaves out anisotropy, which can hold a collinear order against a small gain.", "The Curie–Weiss temperature is much rougher than an ordering temperature, and can have the wrong sign where couplings compete.", "A coupling's neighbours are the number of such pairs that an atom of its first site has, on average.", "With the same couplings, quantum spins S would have mean-field and Curie–Weiss temperatures (S + 1)/S times as large as these classical ones.", "The model leaves out the spins' dipolar energy, which matters where they order at a few kelvin.", "An element's sites are numbered as they come in the structure.", "The remaining notes are on the crystal's structure and ground state.", "The gap in r²SCAN is typically 20 to 30% too narrow, by our tests.", "r²SCAN can choose the wrong magnetic order, or give one to a crystal that really has none."], "caution": "Some of these results are doubtful; see the notes after them.", "values": {"neel_temperature_K": null, "mean_field_temperature_K": null, "curie_weiss_temperature_K": -22, "model_keeps_the_order": false, "magnon_bandwidth_meV": null, "mean_spins_with_what_they_induce_μB": {"Gd1": 7.0, "Gd2": 7.0}, "chief_couplings": [{"pair": "Gd2–Gd2", "distance_Å": 3.5, "neighbours": 1, "spins": "opposed", "J_meV": -2.37}, {"pair": "Gd2–Gd2", "distance_Å": 3.74, "neighbours": 2, "spins": "opposed", "J_meV": -0.32}, {"pair": "Gd2–Gd2", "distance_Å": 5.13, "neighbours": 2, "spins": "parallel", "J_meV": -0.13}, {"pair": "Gd2–Gd2", "distance_Å": 5.52, "neighbours": 2, "spins": "parallel", "J_meV": 0.06}, {"pair": "Gd2–Gd2", "distance_Å": 6.67, "neighbours": 4, "spins": "opposed", "J_meV": -0.03}, {"pair": "Gd1–Gd2", "distance_Å": 3.68, "neighbours": 4, "spins": "half opposed", "J_meV": -0.82}, {"pair": "Gd1–Gd2", "distance_Å": 5.5, "neighbours": 4, "spins": "half opposed", "J_meV": 0.02}, {"pair": "Gd1–Gd1", "distance_Å": 3.74, "neighbours": 2, "spins": "opposed", "J_meV": -0.69}, {"pair": "Gd1–Gd1", "distance_Å": 3.94, "neighbours": 1, "spins": "opposed", "J_meV": 0.12}, {"pair": "Gd1–Gd1", "distance_Å": 5.28, "neighbours": 1, "spins": "opposed", "J_meV": -0.44}, {"pair": "Gd1–Gd1", "distance_Å": 5.43, "neighbours": 2, "spins": "parallel", "J_meV": 0.01}, {"pair": "Gd1–Gd1", "distance_Å": 6.47, "neighbours": 2, "spins": "parallel", "J_meV": 0.05}, {"pair": "Gd1–Gd1", "distance_Å": 6.57, "neighbours": 2, "spins": "parallel", "J_meV": -0.03}]}, "structure": {"cell": {"a": 9.221, "b": 13.072, "c": 3.744}, "sites": [["Gd", "4g", 0.2136, 0, 0], ["Gd", "4j", 0, 0.366, 0.5], ["C", "4e", 0.25, 0.25, 0], ["N", "4h", 0.3442, 0, 0.5], ["N", "8p", 0.17, 0.3246, 0], ["Cl", "4j", 0, 0.1229, 0.5]], "relaxed_in": "r²SCAN", "starting_structure": "a calculated one, made by putting other elements into a structure from the Materials Project or the Crystallography Open Database and relaxing it with the learned potential PET-OMat"}, "ground_state": {"method": "r²SCAN", "program": "dft", "energy_above_hull_meV_per_atom": 0, "magnetic_order": "antiferromagnetic", "kind_of_order_is_decided_in_this_method": false}, "notes_on_the_results": {"notes": ["They are fitted to E = −Σ J e·e over pairs of unit vectors, so a positive J favours parallel spins. There are 14 couplings, out to 7.1 Å, which take in those of longer bonds. Of the couplings, 1 is too small to tell from none, and taken as none. The fit has no separate term for one bond within that reach, at 6.45 Å, so its coupling is either missing or taken in by others. The model lacks a coupling between spins two steps apart along a row of neighbours, at 7.5 Å, which no order in a merely doubled cell can show. The fit misses the energies by 0.00 meV per spin, where those energies span 4.1 meV per spin.", "All of one atom's couplings add up to: Gd1 +1.78, Gd2 +2.99 meV. In such a sum each counts as positive where it favours this order. In the model, parallel spins lie 4.0 meV per spin above this order, with the structure held.", "Cooled in UppASD, the model ends in a spiral or canted state, 0.06 meV per spin below this order. That gain is 4.8% of the cooled state's energy. In that state the Gd1–Gd2 pairs at 3.68 Å that are opposed in this order have a mean cosine of 0.00, and the Gd1–Gd2 pairs at 3.68 Å that are parallel in this order have a mean cosine of 0.00.", "In a classical Monte Carlo (UppASD) the cooled state orders at 2.9 K, against 12 K in mean field. Since that state isn't the collinear order that was calculated, neither of its temperatures is given as a value.", "The remaining notes are on the crystal's structure and ground state.", "The magnetic order is undecided, since the lowest states are too close to rank with confidence."]}, "run_times": {"this_property": ["r²SCAN single point, 14 runs (spin-polarised): from 15 s (14 atoms, 40 k-points) to 91 s (28 atoms, 3×3×3 k-mesh) on 4 vCPUs (Intel Xeon), summing to 10 min.", "r²SCAN single point, 9 runs (28 atoms, spin-polarised): from 11 s (24 k-points) to 28 s (3×3×3 k-mesh) on 16 vCPUs (Intel Xeon), summing to 2.6 min.", "UppASD, classical Heisenberg Monte Carlo temperature scan with the model's ground state (8 spins and 74 couplings per cell, supercells of some thousands of spins): 29 s on 16 vCPUs (AMD EPYC).", "Together these used 90 vCPU-minutes."]}}